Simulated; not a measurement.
{"formula": "Zn4Se3S", "space_group": "R3m", "property": "vacancy", "of": {"defect": "S vacancy", "charge": 0}, "method": {"name": "r²SCAN supercell, relaxed in a fixed cell", "program": "dft", "known_error": "In 25 pure metals the vacancy's energy was 0.3 eV from the measured one on average and up to 1.1 eV off, and five vacancies other than O's in compounds with a gap were 0.2 to 1.1 eV too low; no alloy or metallic compound was checked, and of magnetic compounds only two oxides, whose O vacancies were 0.3 and 0.9 eV too high."}, "notes": ["It is in a supercell of 64 atoms that repeats every 10.5 Å.", "In the compound the chemical potential of S is at most its element's, and wherever it is lower, the vacancy costs less by as much.", "Only the neutral defect was calculated, though in a crystal with a gap a charged one may cost less.", "The remaining notes are on the crystal's structure and ground state.", "The gap in r²SCAN is typically 20 to 30% too narrow, by our tests."], "values": {"formation_energy_with_its_atom_put_in_its_element_eV": 4.01, "the_same_with_no_atom_moved_eV": 4.62, "element_as": "orthorhombic S₈ (space group Fddd)", "change_of_net_moment_muB": 0.0}, "structure": {"cell": {"a": 3.957, "c": 38.791}, "sites": [["Zn", "3a", 0, 0, 0], ["Zn", "3a", 0, 0, 0.2482], ["Zn", "3a", 0, 0, 0.4966], ["Zn", "3a", 0, 0, 0.7448], ["Se", "3a", 0, 0, 0.3114], ["Se", "3a", 0, 0, 0.5598], ["Se", "3a", 0, 0, 0.8081], ["S", "3a", 0, 0, 0.0602]], "relaxed_in": "r²SCAN", "starting_structure": "a calculated one from the Alexandria database"}, "ground_state": {"method": "r²SCAN", "program": "dft", "energy_above_hull_meV_per_atom": 9, "magnetic_order": "none"}, "notes_on_the_results": {"notes": ["Relaxing moves the nearest atoms: 4 Zn by between 0.61 Å inwards and 0.51 Å outwards. The only distance that shortens by 0.4 Å or more, to under 3.6 Å, is Zn–Zn, from 3.80 to 2.53 Å.", "The crystal's gap in r²SCAN is 1.91 eV, and the vacancy leaves no level deep in it, and no free electrons or holes. Its filled levels lie in the valence band or near it, so any electrons that it frees lie that low, which doesn't rule out a deep donor.", "A learned potential (PET-OMat) gave DFT its first guess. It also pushed the atoms around this vacancy to look for other minima, and the lowest that it reached in that way led DFT to the same energy as another starting structure. Also relaxed: the same site from the undistorted crystal, 0.09 eV higher (its largest move is Zn's 0.74 Å and its shortest new contact is Zn–Zn at 2.82 Å)."]}, "run_times": {"this_property": ["The learned potential PET-OMat, relaxations of a supercell with a vacancy (63 atoms, 1 defect position): 56 s on 16 vCPUs (AMD EPYC).", "r²SCAN relaxation in a fixed cell, 4 runs (6 k-points): from 51 s (64 atoms, 5 steps) to 2.0 min (63 atoms, 14 steps) on 16 vCPUs (AMD EPYC), summing to 5.0 min.", "r²SCAN single point, 9 runs (63 atoms): from 26 s (6 k-points) to 76 s (6 k-points, spin-polarised) on 16 vCPUs (AMD EPYC), summing to 9.1 min.", "r²SCAN single point, 2 runs (8 atoms): 12 s (48 k-points) and 22 s (144 k-points) on 4 vCPUs (Intel Xeon 6975P-C).", "Together these used 4.0 vCPU-hours.", "Its runs, timed or not, include those on the perfect crystal, but not any shared ones behind its element's energy."]}}